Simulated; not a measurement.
{"guest": "H", "face": "Rh(100)", "about": "H in place of Rh, from the face inwards. That bears on whether it gathers at the face of a growing film of Rh, or is buried in it.", "method": "Plane-wave PAW DFT in VASP 6.6.1, with its usual datasets at 450 eV. rev-vdW-DF2 made the structures, from the proposals of the learned potential PET-MAD. RPBE, BEEF-vdW and r²SCAN+rVV10 are single points on those, with all lengths scaled to each one's own lattice. The face is an ideal one, in a small cell with no other defect, and energies are electronic unless they say otherwise. The slab is Rh48, 9.4 Å thick with its lowest 16 atoms held, in a cell of 0.58 nm² by 23 Å. Its k-mesh is 3×3 for structures and 5×5 for energies, which are extrapolated from a Gaussian smearing of 0.2 eV, and have a dipole correction. The slab's runs have no spin, and each state was tested for a magnet from one start in rev-vdW-DF2. Against rev-vdW-DF2's, lengths are +1.2% in RPBE, +1.2% in BEEF-vdW, -0.3% in r²SCAN+rVV10. The guest is counted from ½ H2, in the gas, and the atom that it replaces from solid Rh.", "search": "One Rh atom was replaced in each of 3 of its planes. At each site, PET-MAD relaxed 32 starts up to 1.5 Å off the site, and DFT the lowest one or two that stayed within 2.4 Å of it and left the other atoms on theirs. Any structure in which whole planes of the film had slid was set aside, even if lower, since these values are for the unfaulted film. The guest may be lower between the atoms, on top of the face, or where a neighbour has filled the site, none of which is sought here, and nor is any barrier.", "known_errors": ["Our check against measurements, mostly quoted ones, had only lone atoms in pure metals, with no halogen and only two on a lattice site. It added the interstitials' zero-point energies. For the deepest H's energy against the enthalpy of solution in the bulk, in 14 cases (H), rev-vdW-DF2 was off by a mean 0.11 eV (24% of their mean size), and by 21% in the changes between them, which met our mark. The first figure is 42% in RPBE, 52% in BEEF-vdW and 23% in r²SCAN+rVV10. For the face's state against the deepest, beside the enthalpy of segregation, in 15 cases (C, S, Si and H), rev-vdW-DF2 was off by a mean 0.29 eV (23% of their mean size), and by 56% in the changes between them, which missed our mark. The first figure is 25% in RPBE, 25% in BEEF-vdW and 30% in r²SCAN+rVV10. Those on a lattice site were off by 0.70 eV (50%) and 0.75 eV (79%), against measurements that we had marked beforehand as weak.", "In random samples, the differences between a case's states and tops moved by a mean 0.01 eV (1% of their mean size) and at most 0.10 eV, in 174 cases, with two more k-points each way in rev-vdW-DF2. Lone atoms' formation energies then moved by a mean 0.01 eV (1% of their mean size) and at most 0.14 eV, in 171 cases. The Bader charges' grid wasn't tested.", "Our DFT code, a second code with its own datasets, differed on the energies between states and tops by a mean 0.02 eV (1% of their mean size) and at most 0.14 eV, in 122 cases, and in r²SCAN+rVV10 by a mean 0.02 eV (1% of their mean size) and at most 0.15 eV, in 122 cases. It didn't repeat the formation energies.", "On lattice sites, a larger slab moved those differences in rev-vdW-DF2 by a mean 0.11 eV (13% of their mean size) and at most 0.53 eV, in 18 cases, and the formation energies by a mean 0.09 eV (5% of their mean size) and at most 0.59 eV, in 20 cases.", "Between the atoms, a larger slab moved those differences in rev-vdW-DF2 by a mean 0.08 eV (4% of their mean size) and at most 0.37 eV, in 9 cases, and the formation energies by a mean 0.05 eV (4% of their mean size) and at most 0.20 eV, in 9 cases.", "With three times the starts, on the same potential, 1 of 119 states and 1 of 15 tops were new or over 0.05 eV lower."], "sites": [{"site_under_the_outermost_atoms_Å": 0.0, "the_guest_lies": "at the side of the vacancy, whose own cost these energies include", "formation_energy_eV": {"rev-vdW-DF2": 0.56, "RPBE": 0.56, "BEEF-vdW": 0.65, "r²SCAN+rVV10": 0.47, "range": "0.18 eV, 32% of their mean size", "signs": "agree"}, "energy_over_that_at_3.7_Å_eV": {"rev-vdW-DF2": -1.31, "RPBE": -1.2, "BEEF-vdW": -1.25, "r²SCAN+rVV10": -1.36, "range": "0.16 eV, 13% of their mean size", "signs": "agree"}, "in_rev-vdW-DF2": {"move_off_the_site_Å": 1.17, "height_over_the_clean_face's_outermost_atoms_Å": -0.59, "nearest_neighbours_Å": {"Rh": [1.83, 1.84, 1.88]}, "bader_charge_e": -0.1, "largest_move_of_a_film_atom_Å": 0.09, "it_and_its_neighbours_Å": "H 0.00 0.00 -0.59; Rh -0.73 -1.17 -1.80; Rh 1.17 0.74 -1.80; Rh 1.26 -1.26 0.01"}}, {"site_under_the_outermost_atoms_Å": 1.8, "the_guest_lies": "at the side of the vacancy, whose own cost these energies include", "formation_energy_eV": {"rev-vdW-DF2": 1.2, "RPBE": 1.08, "BEEF-vdW": 1.24, "r²SCAN+rVV10": 1.04, "range": "0.20 eV, 18% of their mean size", "signs": "agree"}, "energy_over_that_at_3.7_Å_eV": {"rev-vdW-DF2": -0.68, "RPBE": -0.68, "BEEF-vdW": -0.67, "r²SCAN+rVV10": -0.79, "range": "0.12 eV, 17% of their mean size", "signs": "agree"}, "in_rev-vdW-DF2": {"move_off_the_site_Å": 2.32, "height_over_the_clean_face's_outermost_atoms_Å": 0.49, "nearest_neighbours_Å": {"Rh": [1.95, 1.95, 1.95, 1.95]}, "bader_charge_e": -0.15, "largest_move_of_a_film_atom_Å": 0.1, "it_and_its_neighbours_Å": "H 0.00 0.00 0.49; Rh -1.86 0.00 -0.09; Rh 0.00 1.86 -0.09; Rh 0.00 -1.86 -0.09; Rh 1.86 0.00 -0.09"}}, {"site_under_the_outermost_atoms_Å": 3.7, "the_guest_lies": "at the side of the vacancy, whose own cost these energies include", "formation_energy_eV": {"rev-vdW-DF2": 1.87, "RPBE": 1.75, "BEEF-vdW": 1.91, "r²SCAN+rVV10": 1.83, "range": "0.16 eV, 9% of their mean size", "signs": "agree"}, "in_rev-vdW-DF2": {"move_off_the_site_Å": 1.24, "height_over_the_clean_face's_outermost_atoms_Å": -4.45, "nearest_neighbours_Å": {"Rh": [1.83, 1.83, 1.84]}, "bader_charge_e": -0.07, "largest_move_of_a_film_atom_Å": 0.07, "it_and_its_neighbours_Å": "H 0.00 0.00 -4.45; Rh 1.18 -0.74 -5.64; Rh -0.74 1.18 -5.64; Rh 1.20 1.20 -3.73"}}], "doubts": ["Some of these results are doubtful; see the notes after them."], "notes_on_the_results": {"doubts": ["The state at 0.0 Å isn't the lowest that was found. A structure with the guest over 2.4 Å from the site lies 0.34 eV lower, in rev-vdW-DF2 on the structures' mesh, and such structures weren't sought for themselves."]}, "run_times": ["rev-vdW-DF2 single points on a crystal at several volumes in VASP (1 atoms): 361 s on 16 vCPUs (AMD EPYC).", "RPBE single points on a crystal at several volumes in VASP (1 atoms): 28 s on 16 vCPUs (Intel Xeon).", "BEEF-vdW single points on a crystal at several volumes in VASP (1 atoms): 242 s on 16 vCPUs (Intel Xeon).", "r²SCAN+rVV10 single points on a crystal at several volumes in VASP (1 atoms): 82 s on 16 vCPUs (AMD EPYC).", "a search with the learned potential PET-MAD, 4 runs (48 atoms): 43 to 96 s each on 16 vCPUs (AMD EPYC, Intel Xeon).", "rev-vdW-DF2 relaxation of a slab in VASP, with the learned potential PET-MAD choosing the steps, 8 runs (48 atoms): 665 to 2,334 s each on 16 vCPUs (AMD EPYC, Intel Xeon).", "rev-vdW-DF2 single point on a slab in VASP, with Bader's charges by critic2, 5 runs (48 atoms): 699 to 1,572 s each on 16 vCPUs (AMD EPYC).", "RPBE, BEEF-vdW and r²SCAN+rVV10 single points on a slab in VASP, 4 runs (48 atoms): 3,973 to 6,290 s each on 16 vCPUs (AMD EPYC).", "rev-vdW-DF2 test for spin in VASP, 4 runs (48 atoms): 1,730 to 7,076 s each on 16 vCPUs (AMD EPYC, Intel Xeon).", "rev-vdW-DF2 relaxation of a molecule, and its single points in four functionals, in VASP (2 atoms): 132 s on 16 vCPUs (AMD EPYC)."]}